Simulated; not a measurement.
{"formula": "Nb3Au", "space_group": "Pm-3n", "property": "relaxed structure and ground state", "method": {"name": "r²SCAN+D3", "program": "dft", "in_general": "The crystal is relaxed with density functional theory in a plane-wave PAW code, using r²SCAN+D3, with spin. That is r²SCAN, a meta-GGA functional, with the D3(BJ) correction for dispersion forces. DFT starts from a learned potential's guess (PET-MAD or PET-OMat) where that lies near the starting structure, and from the starting structure too where the guess goes far. A few collinear magnetic orders are tried wherever a moment survives, and the relaxation keeps the starting symmetry unless such an order lowers it. All this is at 0 K, for perfectly ordered crystals, without zero-point energy, spin–orbit coupling or a Hubbard U. D3 adds an attraction between pairs of atoms, whose strength goes by their elements and their numbers of neighbours. It is used with Becke–Johnson damping and without its three-body term. D4 has one, but its pair terms differ too, since they depend on charges and have other fitted numbers. In the binding between layers, chains or molecules, that difference outweighed the triples in about half of 38 crystals that we compared. For some elements the pairs' strength can change abruptly with the number of neighbours, which put steps of up to 75 meV per atom in the energies of their measured crystals as we scaled the cells. Such steps turned up with Cr, Mn, Fe, Co, Ni, Ge, Mo, Tc, Ru, Pd, In, Sn, W, Re, Tl and Pb, though seldom with some of them."}, "caution": "Some of these results are doubtful; see the notes after them.", "values": {"volume_Å3_per_atom": 17.48, "density_g_per_cm3": 11.3, "formation_energy_eV_per_atom": -0.13, "band_gap_eV": 0.0, "magnetic_order": "ferromagnetic", "net_spin_moment_μB_per_formula_unit": 0.55, "largest_atomic_spin_moment_μB": 0.11}, "structure": {"cell": {"a": 5.19}, "sites": [["Nb", "6c", 0.25, 0, 0.5], ["Au", "2a", 0, 0, 0]], "relaxed_in": "r²SCAN+D3", "starting_structure": "a measured one from the Crystallography Open Database", "before_relaxation": {"space_group": "Pm-3n", "cell": {"a": 5.208}, "sites": [["Nb", "6c", 0.25, 0, 0.5], ["Au", "2a", 0, 0, 0]]}}, "measured": ["Measured at an unlisted temperature: a = 5.208 Å (Flükiger et al., Physics Letters A, 1969; COD 1510254). The relaxed volume is 1.0% smaller."], "notes_on_the_results": {"notes": ["Relaxed Nb₃Au: space group Pm-3n, 8 atoms in the primitive cell, 17.48 Å³ per atom, 11.30 g/cm³", "Neighbours: Nb has 10 Nb (2 at 2.60 and 8 at 3.18 Å) and 4 Au at 2.90 Å. Au has 12 Nb at 2.90 Å [icosahedron].", "Formation energy: −0.130 eV per atom, from bcc Nb (space group Im-3m) and fcc Au (space group Fm-3m).", "Magnetism: undecided, since the lowest states are too close to rank with confidence. One has no moments, and the results here are for another, which is ferromagnetic, with a net moment of 0.55 μB per formula unit (μ₀M = 0.092 T). The moments within atomic spheres, whose radii are about 0.4 of each atom's shortest bond and so grow with it, are Nb 0.11 μB. DFT often gives a metal weak moments that the real one lacks, so these may not be real.", "This is the lowest state found from seven collinear starts. On the structure relaxed from parallel spins, rougher runs with fewer k-points give the states these energies in meV per Nb: parallel, 0; no moments, +1.4. With the full k-points, and relaxed only where that promised a gain, the best other state lies 0.8 meV per Nb higher.", "Band gap (r²SCAN+D3): none, so it is a metal. The density of states at the Fermi level, averaged over about 0.1 eV, is 1.45 per eV per atom. Its spin polarisation is 8%, in favour of the majority spin."]}, "run_times": {"this_calculation": ["r²SCAN+D3 single point, 8 runs: from 8 s (8 atoms, 256 k-points, light settings) to 61 s (16 atoms, 128 k-points, spin-polarised, light settings) on 4 vCPUs, summing to 2.4 min.", "r²SCAN+D3 single point, 2 runs (16 atoms, 128 k-points, spin-polarised, light settings): 6 to 9 s each on 16 vCPUs (AMD EPYC).", "r²SCAN+D3 relaxation (8 atoms, 256 k-points, spin-polarised, 5 steps): 21 s on 4 vCPUs (Intel Xeon).", "r²SCAN+D3 single point with band energies (8 atoms, 686 k-points, bands at 78 k-points, spin-polarised): 9 s on 16 vCPUs (Intel Xeon).", "s-dftd3, D3 dispersion energies at several volumes (8 atoms): 1 s on 4 vCPUs (AMD EPYC).", "Together these used 18 vCPU-minutes."]}}